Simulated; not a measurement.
{"formula": "C10H13BiCl2O2", "space_group": "P-1", "property": "Bader charges", "method": {"name": "r²SCAN+rVV10, with Bader's analysis of the density", "program": "our DFT code", "known_error": "In our tests on over 100 crystals, our DFT code's and VASP's mean charges of an element differed by 0.01 e in the median, and by about 0.3 e at most, in perchlorates, where our DFT code's match a calculation with all the electrons."}, "notes": ["Sites are numbered by element in the order of the structure's list, and are given only where an element's atoms differ by 0.05 e or more.", "A Bader charge is not an oxidation state: in a salt it's usually smaller, and in an alloy it also counts how the atoms share the space.", "Our own script averages the atoms' charges, and gives any maximum of the density on a bond between two like atoms of a non-metal or metalloid to those atoms.", "The values leave out spin–orbit coupling.", "The remaining notes are on the crystal's structure and ground state.", "In a crystal of molecules, the gap in r²SCAN+rVV10 was typically 35 to 45% narrower than by G₀W₀ in our tests.", "With spin–orbit coupling a gap in r²SCAN+rVV10 is usually too narrow, so it needn't be nearer the real one than the gap without."], "values": {"mean_charges_e": {"H": 0.06, "C": 0.13, "Bi": 1.65, "O": -1.13, "Cl": -0.68}, "charges_of_unlike_sites_e": {"H1": 0.05, "H2": 0.06, "H3": 0.04, "H4": 0.07, "H5": 0.08, "H6": 0.03, "H7": 0.09, "H8": 0.03, "H9": 0.05, "H10": 0.07, "H11": 0.05, "H12": 0.06, "H13": 0.05, "C1": 0.45, "C2": 0.45, "C3": 0.44, "C4": -0.02, "C5": -0.33, "C6": 0.44, "C7": -0.03, "C8": -0.03, "C9": -0.06, "C10": -0.05}, "mean_basin_volumes_Å3": {"H": 6.6, "C": 10.1, "Bi": 22.6, "O": 11.4, "Cl": 31.5}}, "structure": {"cell": {"a": 8.327, "b": 8.783, "c": 9.289, "alpha": 66.95, "beta": 78.52, "gamma": 76.65}, "sites": [["H", "2i", 0.001, 0.5071, 0.2108], ["H", "2i", 0.0271, 0.2864, 0.2541], ["H", "2i", 0.0904, 0.7505, 0.933], ["H", "2i", 0.1128, 0.7957, 0.0988], ["H", "2i", 0.1303, 0.5941, 0.3741], ["H", "2i", 0.1996, 0.3931, 0.1618], ["H", "2i", 0.2401, 0.0278, 0.0524], ["H", "2i", 0.2919, 0.7094, 0.9944], ["H", "2i", 0.3225, 0.4848, 0.3118], ["H", "2i", 0.317, 0.6616, 0.527], ["H", "2i", 0.3717, 0.2846, 0.988], ["H", "2i", 0.3909, 0.5739, 0.7956], ["H", "2i", 0.4177, 0.9526, 0.941], ["C", "2i", 0.0869, 0.3877, 0.2462], ["C", "2i", 0.1711, 0.7929, 0.9834], ["C", "2i", 0.214, 0.4729, 0.4023], ["C", "2i", 0.2658, 0.4191, 0.5628], ["C", "2i", 0.2647, 0.2541, 0.6671], ["C", "2i", 0.2937, 0.0304, 0.9341], ["C", "2i", 0.3015, 0.2058, 0.8206], ["C", "2i", 0.3139, 0.5336, 0.6089], ["C", "2i", 0.345, 0.3216, 0.8679], ["C", "2i", 0.3544, 0.4838, 0.7607], ["Bi", "2i", 0.2257, 0.059, 0.5837], ["O", "2i", 0.1283, 0.35, 0.3996], ["O", "2i", 0.191, 0.9589, 0.8791], ["Cl", "2i", 0.1029, 0.9244, 0.3357], ["Cl", "2i", 0.4692, 0.1486, 0.3109]], "relaxed_in": "r²SCAN+rVV10", "starting_structure": "a measured one from the Crystallography Open Database"}, "ground_state": {"method": "r²SCAN+rVV10", "program": "our DFT code", "energy_above_hull_meV_per_atom": 192, "magnetic_order": "none"}, "notes_on_the_results": {"notes": ["The basins leave out 2% of the cell, where the density is under 0.001 electrons per bohr³."]}, "run_times": {"this_property": ["Our DFT code, r²SCAN+rVV10 single point with Bader charges (56 atoms, 80 k-points): 34 s on 16 vCPUs (AMD EPYC)."]}}